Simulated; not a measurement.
{"formula": "Ta3N5", "space_group": "Cmcm", "property": "point defect", "of": {"defect": "interstitial N"}, "method": {"name": "HSE06 supercell at one k-point, with the atoms relaxed from where r²SCAN left them after a search in PBEsol, and corrected for its size, with r²SCAN's changes of energy in a larger supercell of 160 atoms", "program": "VASP 6.6.1, with our DFT code for the band gap and the permittivities, and pydefect 0.10.1 for the correction", "known_error": "This sort of defect wasn't checked systematically, but donors' levels deeper than 0.1 eV were 0.3 eV from measured ones on average, and anion vacancies' 0.5 eV; those tests had no larger supercell and no relaxation in the hybrid."}, "notes": ["Charges from +1 to −3 were calculated, in a supercell of 80 atoms whose images lie 10.3 Å apart. There, at one mean-value k-point, away from Γ, VASP relaxed 30 defect structures with PBEsol, and then, with r²SCAN, the best at each charge that the defect held. A relaxation stops, often at its first step in the second functional, once it is predicted to gain under 4 meV more in the first or 8 meV in the second, and that gain is counted. One that runs out of steps may have up to 50 meV left. The size correction (after Kumagai and Oba) uses a static permittivity of 33 to 56 by axis.", "Each charge's spin was chosen in PBEsol, at a k-point that splits degenerate levels, so a higher one may be the true one. Only its likeliest places were calculated, so a lower one may have been missed. Only the nearest neighbours are listed, so longer bonds may be left out.", "The remaining notes are on the crystal's structure and ground state.", "The gap in r²SCAN is typically 20 to 30% too narrow, by our tests."], "caution": "Some of these results are doubtful; see the notes after them.", "structure": {"cell": {"a": 3.873, "b": 10.26, "c": 10.296}, "sites": [["Ta", "4c", 0, 0.1968, 0.25], ["Ta", "8f", 0, 0.1334, 0.56], ["N", "4c", 0, 0.7631, 0.25], ["N", "8f", 0, 0.047, 0.1188], ["N", "8f", 0, 0.3079, 0.0741]], "relaxed_in": "r²SCAN", "starting_structure": "a measured one from the Crystallography Open Database"}, "values": {"host_band_gap_eV": 2.24, "stable_charges": null, "transition_levels": [{"charges": "+1/0", "above_valence_band_eV": 1.15, "below_conduction_band_eV": 1.09}, {"charges": "0/-1", "above_valence_band_eV": 2.11, "below_conduction_band_eV": 0.12}], "capture_of_a_carrier": {"charge_before": 0, "captures": "hole", "zero_phonon_line_eV": 1.15, "relaxation_energy_eV": 1.11, "mean_phonon_energy_meV": 64, "huang_rhys_factor": 17.4, "classical_barrier_to_nonradiative_capture_eV": 0.0, "emission_peak_if_radiative_eV": null, "emission_width_at_300_K_eV": null}}, "ground_state": {"method": "r²SCAN", "program": "our DFT code", "energy_above_hull_meV_per_atom": 0, "magnetic_order": "none"}, "notes_on_the_results": {"notes": ["VASP then relaxed the perfect cell and six of the defect's structures in HSE06, on the same lattice. The perfect cell's atoms moved by up to 0.01 Å, which gained 0.02 eV, and the defect's structures were given the same moves beforehand. The valence-band top is the perfect cell's highest level, moved by r²SCAN's step from its k-point to the true top, and the gap of 2.2 eV is HSE06's by our DFT code. These values leave out spin–orbit coupling, which hardly changes the ground state's gap.", "The study in r²SCAN has these doubts. A separate search, for the crystal's doping limits, found this defect lower in the first supercell, with a formation energy at the valence-band top of 1.20 eV at a charge of +3. So which charges are stable isn't settled, nor is any level or energy that this undercuts. The hybrid started only from its structures, so a level beside a charge of +3 isn't settled here either.", "With r²SCAN, VASP also relaxed the states that are stable or nearly so in a larger supercell, of 160 atoms whose images lie 12.9 Å apart, and corrected them likewise. That changed their energies by −0.05 eV at +1, −0.04 eV at 0, 0.00 eV at −1, +0.05 eV at −2 and +0.03 eV at −3. HSE06 wasn't run in that cell, and its energies at those charges are given the same changes.", "As the Fermi level rises through the gap, the defect's charge seems to go from +1 to 0, then −1. (+1/0) lies 1.15 eV above the valence-band top and 1.09 eV below the conduction-band bottom. (0/−1) lies 2.11 eV above the valence-band top and 0.12 eV below the conduction-band bottom.", "Counting from the valence-band top, the study from r²SCAN's energies, in the same gap, has (+1/0) at 1.02 eV; (0/−1) at 2.14 eV; (−1/−3) at 2.16 eV.", "At a charge of −1, it has 1 N at 1.48 Å. At a charge of 0, with one unpaired electron and 68% of the atoms' spin on two N, it has 1 N at 1.36 Å. At a charge of +1, it has 1 N at 1.26 Å.", "At a charge of −3 it can rearrange, but the best such structure that was found misses being stable by 0.24 eV where it comes nearest: it has 2 Ta at 1.89 Å.", "The defect's own relaxation in HSE06 gained 0.02 eV at +1, 0.04 eV at 0, 0.02 eV at −1, 0.01 eV at −2 and 0.01 eV at −3.", "At a charge of 0 the defect can capture a hole from the valence-band top, which frees 1.15 eV. The atoms then move, by 3.5 amu^½ Å in mass-weighted distance, and give 1.11 eV to phonons, so the emission peaks at 0.04 eV. Of that relaxation, 0.15 eV is the correction for the cell's size, mostly for the ions' polarisation beyond it. The motion and its forces are only those within the cell. By the forces that set off that motion, the phonons' mean energy is 64 meV, and so the Huang–Rhys factor is 17. That makes the band 0.63 eV wide at half its height in the cold, and 0.68 eV at 300 K. The two states' parabolas cross 0.00 eV up, which is the classical barrier to capture without light. Any error in HSE06's gap passes into these energies. Stiff modes rule the phonons' mean energy, so the Huang–Rhys factor is a lower bound. By these energies so much of what the capture frees goes to phonons that it would hardly give light, so its peak and width are only for information. In our one test, HSE06 put the emission of C in GaN 0.6 eV too low."]}, "run_times": {"this_property": ["Our DFT code, r²SCAN single point (16 atoms, 48 k-points): 7 s on 4 vCPUs (AMD EPYC).", "Our DFT code, HSE06 single point with band energies (16 atoms, 81 k-points, bands at 10 k-points): 2.4 min on 16 vCPUs (AMD EPYC).", "Our DFT code, r²SCAN single point with band energies (16 atoms, 96 k-points, bands at 4 k-points): 10 s on 4 vCPUs (AMD EPYC).", "Our DFT code, r²SCAN DFPT Γ-point phonons, permittivity and Born charges with their ground state (16 atoms, 80 k-points, further k-points of its own for the field's response): 58 s on 16 vCPUs (Intel Xeon).", "pydefect, finite-size charge corrections, 49 runs: 2 to 6 s each on 4 vCPUs (AMD EPYC), summing to 2.1 min.", "Its runs, timed or not, include those on the perfect crystal, and the semilocal search for the defect's structures."]}}